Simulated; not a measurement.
{"formula": "NbVP", "space_group": "Pnma", "property": "dilute substitutional solute", "of": {"solute": "Al"}, "method": {"name": "r²SCAN supercell, relaxed in a fixed cell and corrected for its strain", "program": "dft", "known_error": "In pure non-magnetic metals, plain r²SCAN missed 22 measured heats of solution by 0.13 eV on average and up to 0.5, 32 changes of volume by 0.6 Å³ and up to 3.8, with transition metals' the worst, and 18 bindings with a vacancy by 0.07 eV and up to 0.2, and all three heats at saturation were 0.3 to 0.7 eV too high; no compound was checked."}, "notes": ["One atom of Al took the place of one of P or V or Nb in a supercell of 48 atoms that repeats every 9.3 Å, and the atoms were relaxed in the fixed cell. Each of three unlike sites was calculated."], "structure": {"cell": {"a": 6.39, "b": 3.403, "c": 7.693}, "sites": [["Nb", "4c", 0.039, 0.25, 0.1679], ["V", "4c", 0.1361, 0.25, 0.5573], ["P", "4c", 0.2604, 0.25, 0.8605]], "relaxed_in": "r²SCAN", "starting_structure": "a calculated one from the Materials Project"}, "values": {"replaces": "P", "heat_of_solution_from_its_element_eV": -0.71, "chemical_potential_of_the_replaced_atom_for_that_heat_from_its_element_eV": -2.75, "heat_of_solution_at_saturation_eV": 0.14, "change_of_volume_Å3_per_solute_atom": 4.9}, "ground_state": {"method": "r²SCAN", "program": "dft", "energy_above_hull_meV_per_atom": 0, "magnetic_order": "none"}, "notes_on_the_results": {"notes": ["Its heat of solution on P is −0.71 eV, counted from fcc Al (space group Fm-3m), so dissolving it gives off heat. That is for the growth of the host that favours the solute most, with a chemical potential, counted from the element at 0 K, of −2.75 eV for P, in equilibrium with solid NbV₂P from Alexandria and solid Nb₃P from the Materials Project. The heat would be 0.68 eV on V and 0.88 eV on Nb, in the growth that favours each. So those differences needn't be site preferences. The Al prefers the site of P to that of V by 1.98 eV where the host is grown poorest in P, the site of P to that of V by 0.25 eV where it is poorest in V, and the site of V to that of P by 0.16 eV where it is poorest in Nb. At saturation the heat on P is 0.14 eV, with chemical potentials, counted from the elements at 0 K, of −0.56 eV for Al and −2.46 eV for P, in equilibrium with solid NbAl₃ from the Materials Project, solid Nb₂Al from the Materials Project and solid NbV₂Al (structure by analogy). That heat depends on how stable solid NbV₂Al really is, for which only a predicted structure was used. The higher the heat at saturation, the less dissolves.", "With the Al on P, relaxing moves the nearest atoms: 4 V by 0.07 Å outwards on average; 5 Nb by 0.05 Å outwards on average. The Al ends 0.04 Å off the site, and as nearest neighbours has 4 V at 2.46 to 2.55 Å and 5 Nb at 2.62 to 2.77 Å. By the cell's stress and the host's bulk modulus, each atom of Al would swell the crystal by 4.9 Å³, or 35% of a mean atom's volume. For the fixed cell's strain, 0.02 eV has been taken off its energy there. This state has no moments, and no run started with one on the solute.", "On V the Al would change the volume by +1.0 Å³, and has 4 P at 2.43 to 2.50 Å, 2 V at 2.61 Å and 4 Nb at 2.81 to 2.90 Å. On Nb it would change the volume by −1.0 Å³, and has 5 P at 2.55 to 2.73 Å, 6 V at 2.74 to 3.15 Å and 2 Nb at 3.05 Å.", "No site between the atoms was calculated. Each cell was relaxed again after the Al had been pushed 0.3 Å off its place, so that no symmetry could hold it. That gained no more than 0.02 eV. A lower form may still have been missed. Zero-point motion and the entropy of vibrations are left out."]}, "run_times": {"this_property": ["Choice of a supercell: 3 s on 16 vCPUs (AMD EPYC).", "r²SCAN single point, 9 runs: from 11 s (12 atoms, 864 k-points) to 2.0 min (48 atoms, 6×6×6 k-mesh) on 16 vCPUs (AMD EPYC), summing to 9.2 min.", "r²SCAN relaxation in a fixed cell, 9 runs (48 atoms, 3×3×3 k-mesh): from 32 s (4 steps) to 65 s (6 steps) on 16 vCPUs (AMD EPYC), summing to 6.8 min.", "Together these used 4.3 vCPU-hours.", "Its runs, timed or not, include those on the perfect crystal, but not any shared ones behind its elements' energies and its competing phases."]}}